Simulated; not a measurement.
{"formula": "La2SiO5", "space_group": "C2/c", "property": "point defect", "of": {"defect": "F on O's site", "site": ["O", "8f", 0.0167, 0.0891, 0.8947]}, "method": {"name": "r²SCAN supercell at one k-point, searched from several starting structures in PBEsol, corrected for its size, and set against HSE06's band edges", "program": "VASP 6.6.1, with our DFT code for the band edges and the permittivity, and pydefect 0.10.1 for the correction", "known_error": "Twenty donors' levels were 0.15 eV from measured ones on average, but the seven deeper than 0.1 eV were 0.4 off and the worst 1.4; formation energies were 0.5 eV off for Schottky and Frenkel pairs, nearly all in halides, and a like calculation of neutral oxygen vacancies was 0.8 eV off."}, "notes": ["Only the nearest neighbours are listed, so longer bonds may be left out.", "The remaining notes are on the crystal's structure and ground state.", "The gap in r²SCAN is typically 20 to 30% too narrow, by our tests."], "caution": "Some of these results are doubtful; see the notes after them.", "values": {"stable_charges": null, "transition_levels": null, "formation_energy_with_fermi_level_at_valence_band_top_eV": null, "formation_energy_with_fermi_level_in_mid_gap_eV": null}, "structure": {"cell": {"a": 14.846, "b": 7.052, "c": 11.072, "beta": 121.6}, "sites": [["La", "8f", 0.0369, 0.2495, 0.4628], ["La", "8f", 0.1461, 0.1235, 0.8313], ["Si", "8f", 0.1787, 0.4153, 0.3126], ["O", "8f", 0.0167, 0.0891, 0.8947], ["O", "8f", 0.0964, 0.5143, 0.1589], ["O", "8f", 0.118, 0.2203, 0.3124], ["O", "8f", 0.1913, 0.4448, 0.9386], ["O", "8f", 0.2067, 0.13, 0.6649]], "relaxed_in": "r²SCAN", "starting_structure": "a calculated one from the Alexandria database"}, "ground_state": {"method": "r²SCAN", "program": "our DFT code", "energy_above_hull_meV_per_atom": 23, "magnetic_order": "none"}, "notes_on_the_results": {"notes": ["Charges from +1 to −3 were calculated, in a supercell of 96 atoms whose images lie 11.1 Å apart. There, at one mean-value k-point, away from Γ, VASP relaxed 22 defect structures with PBEsol, and then, with r²SCAN, the best at each charge that the defect held. A relaxation stops, often at its first step in the second functional, once it is predicted to gain under 4 meV more in the first or 8 meV in the second, and that gain is counted. One that runs out of steps may have up to 50 meV left. The size correction (after Kumagai and Oba) uses a static permittivity of 13 to 22 by axis. Of three sites it is on the one that is lowest at a charge of +1, by 0.87 and 1.10 eV in PBEsol. Its other charges were started only there, and on another site its levels may differ. Of the five sites that O has, only three were calculated.", "The band edges are HSE06's, by our DFT code, 6.3 eV apart. Aligned by the mean electrostatic potential, HSE06's valence-band top lies 0.73 eV below r²SCAN's, and its conduction-band bottom 0.41 eV above r²SCAN's, whose gap is 5.15 eV with the supercell's settings. Unless it is said below, a deep level stays put while those edges move, so its depth changes by that edge's shift.", "The defect's levels aren't settled, since at a charge of −3 a run didn't finish or didn't settle.", "The study goes on without counting those runs of the defect, so none of the numbers below is settled. As the Fermi level rises through the gap, the defect's charge goes from +1 to 0, then −2, then −3. (+1/0) lies 5.09 eV above the valence-band top and 1.19 eV below the conduction-band bottom: its electron traps itself on a single La (one with 1 F and 7 O neighbours). That comes from the closed shell's own orbital, counted from the band edge, which avoids the self-interaction that spreads such a carrier. This level moves with that edge, so HSE06's shift is no part of its depth. (0/−2) isn't settled: it comes out 6.00 eV above the valence-band top and 0.28 eV below the conduction-band bottom, but would move towards the trapped electron's level by as much as that one is too deep, divided by its change of charge. The crossing (+1/−2) doesn't depend on that, and lies 5.70 eV above the valence-band top. (−2/−3) lies 6.10 eV above the valence-band top and 0.18 eV below the conduction-band bottom. A missing state could only deepen the donor level.", "At a charge of +1, it has 4 La at 2.53 to 2.61 Å and 6 O at 2.86 to 3.08 Å, where O had 4 La at 2.38 to 2.47 Å and 6 O at 2.91 to 3.15 Å. At a charge of −2, with one unpaired electron and 73% of the atoms' spin on four La, it has 3 La at 2.48 to 2.57 Å, 4 O at 2.60 to 3.02 Å and 1 Si at 3.02 Å, where O had 4 La at 2.38 to 2.47 Å and 1 O at 2.97 Å (of which 1 La is now 4.51 Å away), and lies 1.9 Å off the site, and one O atom has moved 0.8 Å away from the defect's site. At a charge of −3, it has 3 La at 2.49 to 2.59 Å and 3 O at 2.62 to 2.93 Å, where O had 4 La at 2.38 to 2.47 Å (of which 1 La is now 4.51 Å away), and lies 1.9 Å off the site, and 2 O atoms have moved 0.8 Å away from the defect's site. At a charge of 0 the defect has the trapped electron. 99% of its orbital is on one La. The La's 7 bonds to O, of 2.46 to 2.87 Å, lengthen by between 0.04 and 0.25 Å, and its bond to F, of 2.57 Å, lengthens by 0.14 Å.", "Formation energy, not settled: −0.77 eV with the Fermi level in mid-gap (−3.91 eV at the valence-band top and 0.45 eV at the conduction-band bottom), under the conditions of growth that favour the defect most, with chemical potentials, counted from the elements at 0 K, of −5.51 eV for F and −4.90 eV for O, in equilibrium with solid LaOF from the Materials Project, solid La₃Si₂O₈F (structure by analogy) and solid LaSi₂ from the Materials Project. Where the energy is below zero, the defect would form until it had moved the Fermi level.", "At a charge of 0 the defect can capture a hole from the valence-band top, which frees 5.09 eV. Its luminescence isn't settled, since its levels aren't, so these numbers are only for information. The atoms then move, by 3.8 amu^½ Å in mass-weighted distance, and give 1.26 eV to phonons, so the emission peaks at 3.82 eV. Of that relaxation, 0.38 eV is the correction for the cell's size, mostly for the ions' polarisation beyond it. The motion and its forces are only those within the cell. By the forces that set off that motion, the phonons' mean energy is 55 meV, and so the Huang–Rhys factor is 23. That makes the band 0.62 eV wide at half its height in the cold, and 0.70 eV at 300 K. The two states' parabolas cross 2.9 eV up, which is the classical barrier to capture without light. Any error in HSE06's gap passes into these energies.", "At a charge of −3 at least one starting structure didn't settle, or rearranged the whole cell, and is left out. Much of the conduction-band bottom lies on La, whose 4f levels r²SCAN misplaces, so the defect's levels are less sure than usual. That near the conduction-band bottom, and at so high a charge, (−2/−3) may not lie in the gap at all, given the error of the correction for the cell's size.", "The remaining notes are on the crystal's structure and ground state.", "The crystal lies 23 meV per atom above another structure of this formula, one from the Materials Project in space group P2_1/c."]}, "run_times": {"this_property": ["Our DFT code, r²SCAN single point (32 atoms, 24 k-points): 18 s on 4 vCPUs (AMD EPYC).", "Our DFT code, HSE06 single point with band energies (32 atoms, 12 k-points, bands at 1 k-point): 3.1 min on 16 vCPUs (AMD EPYC).", "Our DFT code, r²SCAN single point with band energies (32 atoms, 45 k-points, bands at 4 k-points): 12 s on 16 vCPUs (AMD EPYC).", "Our DFT code, r²SCAN DFPT Γ-point phonons, permittivity and Born charges with their ground state (32 atoms, 24 k-points, further k-points of its own for the field's response): 1.7 min on 16 vCPUs (AMD EPYC).", "pydefect, finite-size charge corrections, 29 runs: 2 to 4 s each on 4 vCPUs, summing to 69 s.", "Its runs, timed or not, include those on the perfect crystal, and any on an element, but not those behind its hull of competing phases."]}}